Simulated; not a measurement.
{"formula": "BiInSe3", "space_group": "R3m", "property": "point defect", "of": {"defect": "F on Se's site", "site": ["Se", "3a", 0, 0, 0.8232]}, "method": {"name": "HSE06 supercell at one k-point, with the atoms held where r²SCAN+rVV10 left them after a search in PBEsol, and corrected for its size", "program": "VASP 6.6.1, with our DFT code for the band gap and the permittivities, and pydefect 0.10.1 for the correction", "known_error": "Twenty donors' levels were 0.13 eV from measured ones on average, but the eight deeper than 0.1 eV were 0.3 off and the worst 1.2."}, "notes": ["Only the nearest neighbours are listed, so longer bonds may be left out.", "A shallow level's depth isn't the hybrid's own, since the model takes its mass and permittivity from the study in r²SCAN.", "The remaining notes are on the crystal's structure and ground state.", "The ground state's two gaps alone don't show whether spin–orbit coupling has inverted the bands.", "Without spin–orbit coupling, the gap in r²SCAN+rVV10 of a compound of Pb, Bi or Po can be far wider than the real one, as it is in PbTe and Bi₂Te₃.", "With spin–orbit coupling a gap in r²SCAN+rVV10 is usually too narrow, unless the bands are inverted, so it needn't be nearer the real one than the gap without."], "caution": "Some of these results are doubtful; see the notes after them.", "structure": {"cell": {"a": 4.046, "c": 28.743}, "sites": [["Bi", "3a", 0, 0, 0], ["In", "3a", 0, 0, 0.2021], ["Se", "3a", 0, 0, 0.3886], ["Se", "3a", 0, 0, 0.5968], ["Se", "3a", 0, 0, 0.8232]], "relaxed_in": "r²SCAN+rVV10", "starting_structure": "a calculated one from the Materials Project"}, "values": {"host_band_gap_eV": 1.22, "stable_charges": [1, 0], "transition_levels": [{"charges": "+1/0", "above_valence_band_eV": 1.22, "below_conduction_band_eV": 0.0, "kind": "shallow donor"}]}, "ground_state": {"method": "r²SCAN+rVV10", "program": "our DFT code", "energy_above_hull_meV_per_atom": 4, "magnetic_order": "none"}, "notes_on_the_results": {"notes": ["Charges from +1 to −1 were calculated, in a supercell of 50 atoms whose images lie 10.7 Å apart. There, at one mean-value k-point, away from Γ, VASP relaxed eleven defect structures with PBEsol, and then, with r²SCAN+rVV10, the best at each charge that the defect held. A relaxation stops, often at its first step in the second functional, once it is predicted to gain under 4 meV more in the first or 8 meV in the second, and that gain is counted. One that runs out of steps may have up to 50 meV left. The size correction (after Kumagai and Oba) uses a static permittivity of 13 to 53 by axis. Of three sites it is on the one that is lowest at a charge of +1, by 0.16 and 0.26 eV in PBEsol. Its other charges were started only there, and on another site its levels may differ.", "VASP then ran HSE06 on four of the defect's structures and on the perfect cell, with the atoms held. Those are the states that were stable in r²SCAN or might become so, and the hybrid hasn't tested any other charge. The valence-band top is the perfect cell's highest level, moved by r²SCAN's step from its k-point to the true top, and the gap of 1.2 eV is HSE06's by our DFT code. These values leave out spin–orbit coupling, which narrows the ground state's gap by 0.51 eV.", "As the Fermi level rises through the gap, the defect's charge goes from +1 to 0. (+1/0) is shallow: no deeper state of its electron was found, and a hydrogen-like model with a calculated band mass of 0.2 free-electron masses binds it by under 0.01 eV. No negative state was found to be stable in the gap (though the crossing (+1/−1) lies only 0.14 eV inside the conduction band).", "Counting from the valence-band top, the study from r²SCAN+rVV10's energies, in the same gap, has (+1/0) shallow, under 0.01 eV from the conduction-band bottom by a hydrogen-like model.", "At a charge of +1, it has 3 In at 2.38 to 2.42 Å, where Se had 3 In at 2.68 Å, and lies 0.8 Å off the site."]}, "run_times": {"this_property": ["Our DFT code, r²SCAN single point, 2 runs (5 atoms): 8 s (100 k-points) and 16 s (392 k-points) on 4 vCPUs (AMD EPYC).", "Our DFT code, r²SCAN single point with band energies, 3 runs (5 atoms): from 7 s (144 k-points, bands at 4 k-points) to 13 s (100 k-points, bands at 33 k-points) on 4 vCPUs (AMD EPYC), summing to 32 s.", "Our DFT code, HSE06 single point with band energies (5 atoms, 121 k-points, bands at 7 k-points): 2.3 min on 16 vCPUs (AMD EPYC).", "Our DFT code, r²SCAN DFPT Γ-point phonons, permittivity and Born charges with their ground state (5 atoms, 200 k-points, further k-points of its own for the field's response): 36 s on 16 vCPUs (AMD EPYC).", "pydefect, finite-size charge corrections, 12 runs: 2 to 3 s each on 4 vCPUs (AMD EPYC), summing to 26 s.", "Its runs, timed or not, include those on the perfect crystal, and the semilocal search for the defect's structures."]}}